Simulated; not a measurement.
{"formula": "Sr2InGa2", "space_group": "C2/m", "property": "optical response and colour of a metal", "method": {"name": "r²SCAN", "program": "dft", "known_error": "In our tests on 21 metals, its reflectance near 633 nm missed the measured one by 4 percentage points in the median, but by 19 to 28 in copper, TiN and AuAl₂, and in an earlier test by 38 in VN."}, "notes": ["The spectrum is that of independent particles, without local fields or spin–orbit coupling. The free electrons' damping isn't calculated, but taken as 0.1 eV. The transitions between bands are smeared by 0.1 eV, and their lifetimes, which would smooth peaks and dips, are left out.", "A reflectance is a flat surface's at normal incidence, and the colour is that of its mirror reflection in daylight. They and ε are means over polarisations. The film is free-standing and has that mean ε, and the sunlight is AM1.5G. The sphere is far smaller than the wavelength, and a value for a range is a mean over photon energy.", "The lowest plasmon is taken as the first energy at which ε₁ rises through zero with an ε₂ under 2, or under 5 if that zero is sharp. The strongest peak of energy loss can lie far higher. Over 8 eV ε₁ often grazes zero, so the plasmon can be many eV wide, and another zero could have counted. Its energy hasn't been tested against measurement."], "structure": {"cell": {"a": 11.665, "b": 4.756, "c": 11.616, "beta": 118.5}, "sites": [["Sr", "4i", 0.0058, 0, 0.3262], ["Sr", "4i", 0.1892, 0, 0.1061], ["In", "4i", 0.2793, 0, 0.65], ["Ga", "4i", 0.3682, 0, 0.4504], ["Ga", "4i", 0.4819, 0, 0.1042]], "relaxed_in": "r²SCAN", "starting_structure": "a calculated one from the Alexandria database"}, "values": {"unscreened_plasma_energy_of_free_electrons_eV": 2.63, "least_unscreened_plasma_energy_over_polarisations_eV": 1.88, "polarisation_of_plasmon_and_onset": "in the direction in which the crystal conducts best", "lowest_plasmon_eV": 11.27, "interband_onset_eV": null, "reflectance_percent": {"450 nm": 57, "550 nm": 55, "633 nm": 54, "650 nm": 54}, "permittivity_at_633_nm": {"ε1": 3.1, "ε2": 23}, "interband_ε2": {"0.5 eV": 24, "0.75 eV": 19, "1 eV": 18, "1.25 eV": 23, "1.5 eV": 24, "2 eV": 23, "3 eV": 13, "5 eV": 4.3}, "colour_CIELAB": {"L*": 79, "a*": 0, "b*": -2, "C*": 2}, "sunlight_absorbed_by_an_opaque_piece_percent": 46, "daylight_through_a_10_nm_film_percent": 21, "width_of_hyperbolic_range_eV": 0.0, "absorption_of_a_small_sphere_in_water_um2_per_um3": {"400 to 700 nm": 14, "700 to 1350 nm": 4.7}, "mean_interband_ε2_from_800_to_2500_nm": 21}, "ground_state": {"method": "r²SCAN", "program": "dft", "energy_above_hull_meV_per_atom": 54, "magnetic_order": "none"}, "notes_on_the_results": {"notes": ["The free electrons' plasma energy is 2.63 eV (3.4 along b, 2.5 at 53° from c and 1.9 at 25° from a). The plasmon is given for light polarised in the direction in which the crystal conducts best. That polarisation's ε₁ first rises through zero at 0.81 eV, but with an ε₂ of 15 that is too damped to count as a plasmon. The lowest zero that is sharp, or has little loss, is the plasmon at 11.27 eV.", "Up to 8 eV, the mean ε₂ of the transitions between bands has a local peak of 24 at 1.7 eV. For light polarised in the direction in which the crystal conducts best, the ε₂ of the transitions between bands is already over 1 at 0.3 eV, the lowest energy that is looked at, so no onset is given. A clear window, in which it stays under 1 just above the plasmon, is looked for only where the plasmon lies under 5 eV.", "At 633 nm, by axis, ε is −1.7 + 20i at 14° from c, 3.7 + 32i at 15° from a and 7.1 + 17i along b. Depending on the polarisation, the reflectance runs from 46 to 59%, a contrast of 13 points.", "The absorption of a small sphere of it in water has no strong, clear peak between 0.5 and 5 eV, but rises to 122 μm² per μm³ by 5 eV. The sphere's plasmon needs ε₁ near −3.5 and a small ε₂.", "From 1.82 eV to 2.55 eV, ε₁ is negative for one polarisation and positive for another, and that is the widest of several such stretches. But to count as hyperbolic it has to be larger in size than ε₂ in both, and no such range is 0.05 eV wide. Within that stretch it comes nearest at 2.15 eV, where ε is −5.2 + 27i nearly perpendicular to the bc plane and 4.0 + 20i along b."]}, "run_times": {"this_property": ["r²SCAN single point with independent-particle optics (10 atoms, 240 k-points, 158 bands, k·p interpolation between the k-points): 61 s on 16 vCPUs (AMD EPYC)."]}}